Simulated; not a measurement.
{"formula": "MgPuF5", "space_group": "C2/c", "property": "magnetic ground state among collinear orders", "method": {"name": "r²SCAN", "program": "dft", "known_error": "On compounds of Ce, Yb and the actinides in our tests, it told rightly whether a magnet has a net moment or is an antiferromagnet in 29 of 41, and gave moments to 30 of 43 that have no magnetic order."}, "notes": ["The moments are spins alone, and a site's is that within a sphere whose radius is about 0.4 of its atom's shortest bond.", "The values with spin–orbit coupling rest on a further run, with no atom moved and the spins started along c. All the others leave it out. A small change in an actinide's spin doesn't show that the coupling matters little.", "A partly filled 5f shell has several states in r²SCAN, and a calculation can end in one that is up to 0.1 eV per atom above the lowest, with another gap and another ranking of the magnetic orders.", "The moments on plutonium are the spins alone, without the orbital moment, which opposes the spin and is usually as large or larger. The real moments on plutonium, and their order, may be quite different, or they may vanish. With five 5f electrons plutonium's real moment is about 1 μB at most, and with six it is zero, so a larger spin here doesn't mean a larger real moment.", "r²SCAN puts the filled 5f levels of plutonium too high and the empty ones too low, so the real gap may be much wider than r²SCAN's, as it was by 1.5 to 2 eV in our tests of three dioxides.", "With spin–orbit coupling a gap in r²SCAN is usually too narrow, so it needn't be nearer the real one than the gap without."], "caution": "Some of these results are doubtful; see the notes after them.", "structure": {"cell": {"a": 9.215, "b": 6.605, "c": 7.802, "beta": 115.57}, "sites": [["Mg", "4a", 0, 0, 0], ["Pu", "4e", 0, 0.447, 0.25], ["F", "4e", 0, 0.0813, 0.25], ["F", "8f", 0.0144, 0.3004, 0.9726], ["F", "8f", 0.2328, 0.0264, 0.6227]], "relaxed_in": "r²SCAN", "starting_structure": "a calculated one from the Alexandria database"}, "values": {"magnetic_order": "antiferromagnetic", "kind_of_order_is_decided_in_this_method": true, "net_moment_μB_per_formula_unit": 0.0, "site_moments_μB": {"Pu": [4.33, -4.33]}, "with_spin_orbit": {"sizes_of_spin_moments_μB": {"Pu": 4.19}}, "without_it_on_the_same_k_points": {"sizes_of_spin_moments_μB": {"Pu": 4.33}}, "list_of_orders": [{"order": "spins opposed in all of the Pu–Pu pairs at 3.96 Å and none at 5.26 Å", "energy_meV_per_magnetic_atom": -0.7}, {"order": "the ground state's order (spins opposed in all of the Pu–Pu pairs at 3.96 Å and all at 5.26 Å)", "energy_meV_per_magnetic_atom": -0.6}, {"order": "spins opposed in all of the Pu–Pu pairs at 3.96 Å and half at 5.26 Å", "energy_meV_per_magnetic_atom": -0.5}, {"order": "spins opposed in half of the Pu–Pu pairs at 3.96 Å and none at 5.26 Å", "energy_meV_per_magnetic_atom": -0.3}, {"order": "parallel spins", "energy_meV_per_magnetic_atom": 0}]}, "ground_state": {"method": "r²SCAN", "program": "dft", "energy_above_hull_meV_per_atom": 93}, "notes_on_the_results": {"notes": ["By their coarse meshes of k-points, the list's energies can be several meV off.", "The lowest orders that were compared lie within 1 meV per magnetic atom of each other, so in this method the crystal would order only below about 10 K, if at all, unless other pairs of spins couple more strongly.", "Spins are opposed in all of the Pu–Pu pairs at 3.96 Å and in all at 5.26 Å. The spins form alternating (001) layers, 3.5 Å apart.", "This is the lowest state found from ten collinear starts. The list's distances and energies, per Pu, are from rougher runs with fewer k-points, on the structure relaxed from parallel spins. With the full k-points, and relaxed only where that promised a gain, this state lies 0.6 meV per Pu below parallel spins. Relaxing this order promised next to no gain, so its structure is the one to which the parallel start relaxed. The order that is lowest in the list has no final run to set against this one, so the pattern of the opposed spins is in doubt. The list leaves out further states, from −0.3 up."]}}